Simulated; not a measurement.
{"formula": "CaYSn6", "space_group": "P4/mmm", "property": "orbital make-up of the electronic states", "method": {"name": "r²SCAN, with Löwdin's projections of the states", "program": "our DFT code", "known_error": "In our tests on 61 crystals, our DFT code and VASP agreed within 0.05 eV on a centre and 1 point on a share nine times in ten, but another choice of orbitals often changes a share by 10 to 60% of itself, and typically moves a centre by 0.1 eV, or by 0.3 for an early metal's d and 0.7 for a metal's p."}, "notes": ["Our DFT code projects the states on free atoms' orbitals, made orthogonal by Löwdin's method, and our own script averages over energy, so counts and shares are approximate.", "A shell's centre is the mean energy of the middle 80% of its filled states, over all its element's atoms, and its marks are the means around their 10% and 90% points. Its count includes its share of the bonds, so a formally empty shell has one too.", "Energies are from the Fermi level, and states are counted down to −17 eV. A shell may have gaps between its marks, so its centre is a mean and needn't be a level. Weight in a distant band can pull a mark far out, and the centre too.", "Densities of states are of both spins, and are converged to about 5%, except beside narrow peaks and in dips. Those at the Fermi level are averaged over about 0.1 eV, so beside a steep edge they take in its tail.", "The rest of the states lies in shells that aren't named, such as most elements' outer s, or in no orbital, as between the atoms. Most metals' empty p shells aren't projected on, so their neighbours' counts and shares take in part of that weight.", "The empty d shell of Ca is projected on for the shares, and not for the counts.", "The d shells of Ca and Y are wide enough to take in part of the neighbours' states, so their weight in the filled states and at the Fermi level can be too high.", "These states are calculated without spin–orbit coupling, which would split Sn 5p.", "The remaining notes are on the crystal's structure and ground state.", "r²SCAN puts grey tin, the reference for Sn, about 0.1 eV per atom too far below white tin, the metal (against the real difference in Mehl et al., arXiv:2010.07168). So a metal's formation energy can be about 0.1 eV too high for each Sn atom, as our fit to measured intermetallics also finds, with a wide scatter. That changes its energy above the hull only where elemental Sn is a competing phase."], "values": {"filled_shells": {"Y 4d": {"electrons_per_atom": 2.2, "centre_eV": -2.9, "lower_mark_eV": -7.6, "upper_mark_eV": -0.6}, "Sn 5s": {"electrons_per_atom": 1.6, "centre_eV": -7.1, "lower_mark_eV": -10.0, "upper_mark_eV": -2.2}, "Sn 5p": {"electrons_per_atom": 2.6, "centre_eV": -3.16, "lower_mark_eV": -7.9, "upper_mark_eV": -0.8}}, "states_at_the_fermi_level_per_eV_per_atom": 0.39, "mean_states_per_eV_per_atom_in_ranges_from_the_fermi_level": {"−1.5 to 0 eV": 0.42, "−0.3 to 0 eV": 0.34, "0 to 0.3 eV": 0.56, "0 to 1.5 eV": 0.54}, "shares_at_the_fermi_level_percent": {"Sn 5p": 60, "Y 4d": 15, "Sn 5s": 13, "Ca 3d": 6, "the rest": 5}, "states_at_the_fermi_level_per_eV_per_atom_of_its_element": {"Ca 3d": 0.2, "Y 4d": 0.47, "Sn 5s": 0.068, "Sn 5p": 0.32}}, "structure": {"cell": {"a": 4.698, "c": 9.501}, "sites": [["Ca", "1a", 0, 0, 0], ["Y", "1b", 0, 0, 0.5], ["Sn", "1c", 0.5, 0.5, 0], ["Sn", "1d", 0.5, 0.5, 0.5], ["Sn", "4i", 0, 0.5, 0.2514]], "relaxed_in": "r²SCAN", "starting_structure": "a calculated one from the Alexandria database"}, "ground_state": {"method": "r²SCAN", "program": "our DFT code", "energy_above_hull_meV_per_atom": 59, "magnetic_order": "none"}, "notes_on_the_results": {"notes": ["Within 1.5 eV of the Fermi level the density of states, per eV and atom and averaged over about 0.1 eV, is highest (0.65) at +0.75 eV. Within 1.5 eV of the Fermi level it is lowest (0.24) at −0.40 eV."]}, "run_times": {"this_property": ["Our DFT code, r²SCAN single point with density of states, 2 runs (8 atoms, 256 k-points, 1,372-point k-mesh for the density of states): 15 to 16 s each on 16 vCPUs (AMD EPYC).", "Of these, the runs added for the analysis of the shells (methods run: r²SCAN) used 4.0 vCPU-minutes.", "Of these, the runs added for the analysis of the Fermi level (methods run: r²SCAN) used 4.3 vCPU-minutes.", "A calculation may also rest on runs that weren't added for it."]}}